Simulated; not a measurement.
{"formula": "SrYTe2", "space_group": "R-3m", "property": "plasma frequency and Fermi velocity", "method": {"name": "r²SCAN+rVV10", "program": "The DFT code and BoltzTraP2 26.3.1", "known_error": "In our tests on 28 metals, its plasma frequencies missed the measured ones by 13% in the median and were mostly too high, most of all in the magnets Fe and FeSn, at 1.7 and 2.6 times the measured."}, "notes": ["BoltzTraP2 interpolated the bands from 1248 irreducible k-points. The sums over the Fermi surface are at 300 K, without spin–orbit coupling. The plasma frequency is Drude's, unscreened. All electrons are taken to have one mean free path λ, which isn't calculated. Correlations that make electrons heavier are left out."], "structure": {"cell": {"a": 4.463, "c": 22.451}, "sites": [["Sr", "3a", 0, 0, 0], ["Y", "3b", 0, 0, 0.5], ["Te", "6c", 0, 0, 0.2441]], "relaxed_in": "r²SCAN+rVV10", "starting_structure": "a calculated one from the Alexandria database"}, "values": {"plasma_frequency_eV": 3.9, "rms_fermi_velocity_1e5_m_per_s": 6.63, "resistivity_times_mean_free_path_1e-16_ohm_m2": 22.1, "lowest_plasma_frequency_eV": 3.25, "highest_plasma_frequency_eV": 4.19, "resistivity_times_mean_free_path_along_best_axis_1e-16_ohm_m2": 19.3, "resistivity_times_mean_free_path_along_worst_axis_1e-16_ohm_m2": 30.8}, "ground_state": {"method": "r²SCAN+rVV10", "program": "dft", "energy_above_hull_meV_per_atom": 37, "magnetic_order": "none"}, "notes_on_the_results": {"notes": ["The plasma frequency is 4.19 eV in the ab plane and 3.25 along c, with a root mean square of 3.90. On their own k-mesh, these sums have 0.43 states per eV and atom at the Fermi level.", "The resistivity times λ is 19.3 × 10⁻¹⁶ Ω m² in the ab plane and 30.8 along c, with a harmonic mean of 22.1."]}, "run_times": {"this_property": ["r²SCAN+rVV10 single point with band energies, 2 runs (4 atoms, 392 k-points): 9 s (bands at 88 k-points) and 12 s (bands at 169 k-points) on 4 vCPUs (AMD EPYC).", "r²SCAN+rVV10 single point with band energies, 5 runs (4 atoms, 392 k-points): from 5 s (bands at 320 k-points) to 15 s (bands at 1,248 k-points) on 16 vCPUs (AMD EPYC), summing to 41 s.", "BoltzTraP2, band interpolation and Boltzmann transport, 4 runs (4 atoms, 3 bands): from 4 s (512 irreducible k-points) to 11 s (1,248 irreducible k-points) on 4 vCPUs (AMD EPYC), summing to 25 s.", "Together these used 14 vCPU-minutes."]}}